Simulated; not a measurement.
{"formula": "C6H8AgN3O2", "space_group": "P2_1", "property": "Seebeck coefficient against doping and temperature", "of": {"carriers": "electrons"}, "method": {"name": "Boltzmann equation at a constant relaxation time, on HSE06's bands with spin–orbit coupling, as our own script fitted them to its levels and r²SCAN's", "program": "The DFT code and BoltzTraP2 26.3.1", "known_error": "In our only tests with gaps over 1 eV in r²SCAN, on three oxides and TiCoSb, whose gaps reach 2.2 eV, it fell short of all 14 measured coefficients, typically by a third. Our checks add no k-points between the lines that a note describes, so a value can occasionally be off by several times what they show, above all where many bands cross near an edge, as in a supercell."}, "notes": ["Each mass is that of one parabolic band with as many electrons and the same conductivity or Seebeck coefficient.", "While one sign of carrier conducts, the coefficient depends on how the relaxation time changes with energy, and not on its length. The second set of values has scattering in proportion to the density of states, which in doped crystals missed measurements by more, nearly always falling short, and sometimes had the wrong sign.", "The highest power factor is sought among the dopings of 10¹⁷ to 10²¹ per cm³ that give the coefficient the carriers' own sign, and leave the Fermi level within 0.5 eV of the gap.", "Doping only moves the Fermi level in the static crystal's bands, which is crude at 10²¹ per cm³. Phonon drag and polarons are left out, and whether the crystal can be so doped or so heated isn't calculated.", "The remaining notes are on the crystal's structure and ground state.", "r²SCAN+rVV10 puts Cu's and Ag's filled d levels too high, so such a compound's gap is typically 0.6 to 1.1 eV too narrow, and can close."], "caution": "Some of these results are doubtful; see the notes after them.", "structure": {"cell": {"a": 5.697, "b": 7.334, "c": 9.015, "beta": 104.24}, "sites": [["Ag", "2a", -0.009, 0.0005, 0.2884], ["C", "2a", 0.1663, 0.4404, 0.4079], ["C", "2a", 0.4421, 0.3498, 0.6074], ["C", "2a", 0.4075, 0.9657, 0.119], ["C", "2a", 0.4376, 0.906, 0.9613], ["C", "2a", 0.4614, 0.8011, 0.2286], ["C", "2a", 0.5347, 0.3298, 0.4814], ["O", "2a", 0.2519, 0.8697, 0.8593], ["O", "2a", 0.346, 0.395, 0.0518], ["N", "2a", 0.1635, 0.0396, 0.108], ["N", "2a", 0.211, 0.4205, 0.5586], ["N", "2a", 0.3583, 0.387, 0.3577], ["H", "2a", -0.0015, 0.4862, 0.3331], ["H", "2a", 0.0474, 0.9768, 0.0178], ["H", "2a", 0.1661, 0.1741, 0.0793], ["H", "2a", 0.3672, 0.387, 0.2433], ["H", "2a", 0.2967, 0.7196, 0.213], ["H", "2a", 0.2957, 0.7761, 0.5318], ["H", "2a", 0.4032, 0.215, 0.805], ["H", "2a", 0.4606, 0.5737, 0.839]], "relaxed_in": "r²SCAN+rVV10", "starting_structure": "a measured one from the Crystallography Open Database"}, "values": {"net_doping_per_cm3": [1e+18, 1e+19, 1e+20, 1e+21], "seebeck_coefficient_microvolt_per_K": {"300 K": [-646, -448, -250, -67], "600 K": [-704, -505, -307, -112], "900 K": [-734, -536, -338, -139]}, "seebeck_coefficient_with_scattering_by_density_of_states_microvolt_per_K": {"300 K": [-636, -437, -239, -51], "600 K": [-688, -490, -292, -96], "900 K": [-720, -522, -323, -127]}, "seebeck_coefficient_by_axis_microvolt_per_K": {"best conducting": {"300 K": [-648, -450, -252, -72], "600 K": [-712, -514, -316, -124], "900 K": [-746, -548, -349, -153]}, "second": {"300 K": [-644, -445, -246, -56], "600 K": [-689, -491, -292, -86], "900 K": [-710, -512, -313, -106]}, "third": {"300 K": [-634, -435, -238, -61], "600 K": [-691, -492, -294, -98], "900 K": [-720, -521, -323, -122]}}, "conductivity_over_relaxation_time_1e18_per_ohm_m_s": {"300 K": [0.0093, 0.093, 0.92, 8.2], "600 K": [0.0083, 0.083, 0.82, 7.3], "900 K": [0.0073, 0.073, 0.72, 6.4]}, "conductivity_over_relaxation_time_by_axis_1e18_per_ohm_m_s": {"best conducting": {"300 K": [0.017, 0.17, 1.7, 16], "600 K": [0.016, 0.16, 1.6, 15], "900 K": [0.015, 0.15, 1.4, 13]}, "second": {"300 K": [0.0097, 0.097, 0.96, 8.1], "600 K": [0.0081, 0.081, 0.8, 6.5], "900 K": [0.0065, 0.065, 0.64, 5.1]}, "third": {"300 K": [0.0012, 0.012, 0.12, 0.89], "600 K": [0.00097, 0.0096, 0.095, 0.78], "900 K": [0.00079, 0.0079, 0.078, 0.65]}}, "fermi_level_above_the_conduction_band_bottom_eV": {"300 K": [-0.14, -0.08, -0.01, 0.1], "600 K": [-0.32, -0.2, -0.08, 0.08], "900 K": [-0.52, -0.34, -0.16, 0.06]}, "conductivity_mass_in_electron_masses": {"300 K": [3.0, 3.0, 3.0, 3.4], "600 K": [3.4, 3.4, 3.4, 3.9], "900 K": [3.9, 3.9, 3.9, 4.4]}, "seebeck_mass_in_electron_masses": {"300 K": [3.3, 3.3, 3.1, 2.3], "600 K": [2.5, 2.5, 2.5, 2.1], "900 K": [2.2, 2.2, 2.1, 1.8]}, "highest_power_factor_over_relaxation_time_1e10_W_per_m_K2_s": {"300 K": 6.7, "600 K": 11, "900 K": 14}, "doping_at_that_power_factor_per_cm3": {"300 K": 3e+20, "600 K": 4e+20, "900 K": 6e+20}, "seebeck_coefficient_at_that_power_factor_microvolt_per_K": {"300 K": -171, "600 K": -179, "900 K": -185}, "gap_of_these_bands_eV": 5.25}, "ground_state": {"method": "r²SCAN+rVV10", "program": "dft", "energy_above_hull_meV_per_atom": 181, "magnetic_order": "none"}, "notes_on_the_results": {"notes": ["The bands are r²SCAN's, corrected by a fit to HSE06's own levels at 36 k-points. Near the edges the fit misses a point that is left out of it by about 6 meV, on average.", "The bands have a gap of 5.25 eV, against a gap of 4.23 eV in r²SCAN with spin–orbit coupling.", "Within 0.3 eV of their bottom, the conduction bands have minima at Γ (one valley).", "The sums count the calculated bands' states within 1.2 eV of the band edges, with BoltzTraP2's limit on the Fermi function's argument (fd._FD_XMAX) set to 60. For the second set, our script finds the mean squared velocity at each energy in bins of 0.005 meV, on up to eight randomly shifted k-meshes.", "BoltzTraP2 interpolated the bands from 1,151 k-points that symmetry leaves distinct, and misses further points near the edges by about 1 meV. The crystal's lattice planes lie up to 8.7 Å apart, so each k-point near a band edge was put on a line of 16 across the zone, at right angles to those planes. As a check, the sums were repeated with lines of half as many, and with a Fourier series that is smoother from one line to the next, each time with other random shifts. That changes the given tables of Seebeck coefficients and conductivities by 1% or less, with a coefficient's size taken as at least 86 μV/K and at most 500.", "The values without an axis are for grains of all orientations side by side. In so low a symmetry the axes are the conductivity's principal ones, which are found anew at each doping and temperature. It can conduct under 5% as well along the third as it does at best, so the coefficient there is of little use.", "The remaining notes are on the crystal's structure and ground state.", "Its volume ends 5% smaller than in the measured structure from which it began. The calculation leaves out thermal and zero-point expansion."]}, "run_times": {"this_property": ["r²SCAN single point (40 atoms, 30 k-points): 13 s on 4 vCPUs (AMD EPYC).", "r²SCAN single point (40 atoms, 120 k-points): 19 s on 16 vCPUs (AMD EPYC).", "r²SCAN single point with band energies, 3 runs (40 atoms, 30 k-points): from 10 s (bands at 8 k-points) to 27 s (bands at 76 k-points) on 16 vCPUs (AMD EPYC), summing to 48 s.", "r²SCAN+SOC single point with band energies, 4 runs (40 atoms, 30 k-points): from 18 s (bands at 10 k-points) to 97 s (bands at 94 k-points) on 16 vCPUs (AMD EPYC), summing to 3.1 min.", "Gaussian-process model of a hybrid's correction to the bands, 3 runs: 2 s each on 4 vCPUs (AMD EPYC), summing to 6 s.", "HSE06+SOC single point with band energies, 3 runs (40 atoms, 12 k-points, light settings): from 84 s (bands at 9 k-points) to 89 s (bands at 12 k-points) on 32 vCPUs (AMD EPYC), summing to 4.3 min.", "r²SCAN+SOC single point with band energies, 12 runs (40 atoms, 30 k-points): from 1.9 min to 4.8 min (both of those: bands at 88 k-points) on 16 vCPUs (Intel Xeon), summing to 45 min.", "BoltzTraP2, band interpolation and Boltzmann transport, 3 runs (40 atoms, 28 bands): from 37 s to 40 s (both of those: 1,151 irreducible k-points) on 4 vCPUs (AMD EPYC), summing to 1.9 min.", "BoltzTraP2, band interpolation and search for valleys (40 atoms, 28 bands, 108 irreducible k-points): 2 s on 4 vCPUs (AMD EPYC).", "Together these used 16 vCPU-hours."]}}